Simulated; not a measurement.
{"formula": "YNbO4", "space_group": "I4_1/a", "property": "point defect", "of": {"defect": "O vacancy"}, "method": {"name": "DD-RSH-CAM supercell at one k-point, with the atoms held where r²SCAN left them after a search in PBEsol, and corrected for its size", "program": "VASP 6.6.1, with our DFT code for the band gap and the permittivities, and pydefect 0.10.1 for the correction", "known_error": "Seven anion vacancies' levels were 0.2 eV from measured ones on average."}, "notes": ["Charges from +2 to 0 were calculated, in a supercell of 60 atoms whose images lie 9.9 Å apart. There, at one mean-value k-point, away from Γ, VASP relaxed five defect structures with PBEsol, and then, with r²SCAN, the best at each charge that the defect held. A relaxation stops, often at its first step in the second functional, once it is predicted to gain under 4 meV more in the first or 8 meV in the second, and that gain is counted. One that runs out of steps may have up to 50 meV left. The size correction (after Kumagai and Oba) uses a static permittivity of 14 to 21 by axis.", "VASP then ran DD-RSH-CAM on three of the defect's structures and on the perfect cell, with the atoms held. Those are the states that were stable in r²SCAN or might become so, and the hybrid hasn't tested any other charge. The valence-band top is the perfect cell's highest level, moved by r²SCAN's step from its k-point to the true top, and the gap of 6.6 eV is DD-RSH-CAM's by our DFT code. DD-RSH-CAM's share of exact exchange falls from 100% at short range to 23% at long range, which is the inverse of the crystal's electronic permittivity, and is half way between at 0.3 Å. Where a band edge is made of d levels whose shell isn't full, DD-RSH-CAM's gap can be far too wide: by 1 to 3 eV in the monoxides from MnO to NiO (Liu et al., 2020, J. Phys.: Condens. Matter 32, 015502). In our tests it is 0.7 eV too wide in TiO₂, whose shell is empty, and in LiCoO₂, whose cobalt has no moment, it is 6.5 eV where HSE06 gives 4.2.", "The remaining notes are on the crystal's structure and ground state.", "A measured crystal that otherwise matches it is reported with a distortion to a lower symmetry, which the calculated one lacks.", "In a wide-gap oxide of Ti, V, Nb, Ta, Mo or W, the gap in r²SCAN is typically 0 to 15% below the measured edge of absorption, by our tests."], "caution": "Some of these results are doubtful; see the notes after them.", "values": {"host_band_gap_eV": 6.63, "stable_charges": [2, 1, 0], "further_charges_may_be_stable": true, "transition_levels": [{"charges": "+2/+1", "above_valence_band_eV": 3.9, "below_conduction_band_eV": 2.73}, {"charges": "+1/0", "above_valence_band_eV": 4.82, "below_conduction_band_eV": 1.81}]}, "structure": {"origin_choice": 2, "cell": {"a": 5.198, "c": 10.983}, "sites": [["Y", "4a", 0, 0.25, 0.125], ["Nb", "4b", 0, 0.25, 0.625], ["O", "16f", 0.1774, 0, 0.2853]], "relaxed_in": "r²SCAN", "starting_structure": "a calculated one from the Materials Project"}, "ground_state": {"method": "r²SCAN", "program": "our DFT code", "energy_above_hull_meV_per_atom": 0, "magnetic_order": "none"}, "notes_on_the_results": {"notes": ["As the Fermi level rises through the gap, the defect's charge goes from +2 to +1, then 0. (+2/+1) lies 3.90 eV above the valence-band top and 2.73 eV below the conduction-band bottom. (+1/0) lies 4.82 eV above the valence-band top and 1.81 eV below the conduction-band bottom. No negative state was found to be stable in the gap.", "Counting from the valence-band top, the study from r²SCAN's energies, in HSE06's gap of 5.5 eV, has (+2/+1) at 3.24 eV; (+1/0) at 4.01 eV. That puts (+2/+1) 2.22 eV and (+1/0) 1.44 eV below HSE06's conduction-band bottom.", "At a charge of +2, its nearest Nb (at first 1.87 Å away) moves about 0.4 Å outwards. At a charge of +1, with one unpaired electron and 80% of the atoms' spin on one Nb, its nearest Nb (at first 1.87 Å away) moves by under 0.05 Å on average. At a charge of 0, its nearest Nb (at first 1.87 Å away) moves about 0.1 Å inwards.", "At a charge of 0, DD-RSH-CAM leaves a force of 0.9 eV/Å, net of any in the perfect cell, on an atom, so that state might gain up to some tenths of an eV by relaxing.", "No run was made at a negative charge, since the search stops where PBEsol shows no level of the defect's own for more electrons, so such a state isn't ruled out.", "Another form of this crystal is 3 meV per atom lower, so this one may be unstable to a distortion that this supercell can't hold."]}, "run_times": {"this_property": ["Our DFT code, r²SCAN DFPT permittivity and Born charges with their ground state (12 atoms, 75 k-points, further k-points of its own for the field's response): 7 s on 16 vCPUs (AMD EPYC).", "Our DFT code, RPA@r²SCAN dielectric matrix at one q-point with its ground state (12 atoms, 9 k-points, 1,332 empty bands, 150 eV screening cutoff): 19 s on 16 vCPUs (AMD EPYC).", "Our DFT code, DD-RSH-CAM single point (12 atoms, 32 k-points): 12 s on 16 vCPUs (AMD EPYC).", "Our DFT code, DD-RSH-CAM's screened stand-in single point with band energies (12 atoms, 32 k-points, bands at 3 k-points): 31 s on 16 vCPUs (AMD EPYC).", "Our DFT code, r²SCAN single point (12 atoms, 75 k-points): 5 s on 4 vCPUs (AMD EPYC).", "Our DFT code, HSE06 single point with band energies (12 atoms, 32 k-points, bands at 3 k-points): 29 s on 16 vCPUs (AMD EPYC).", "Our DFT code, r²SCAN single point with band energies (12 atoms, 128 k-points, bands at 4 k-points): 8 s on 4 vCPUs (AMD EPYC).", "Our DFT code, r²SCAN DFPT Γ-point phonons, permittivity and Born charges with their ground state (12 atoms, 75 k-points, further k-points of its own for the field's response): 14 s on 16 vCPUs (AMD EPYC).", "pydefect, finite-size charge corrections, 8 runs: 2 to 3 s each on 4 vCPUs (AMD EPYC), summing to 17 s.", "Its runs, timed or not, include those on the perfect crystal, and the semilocal search for the defect's structures."]}}